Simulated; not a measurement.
{"film": "amorphous InGaZnO₄ of low density (5.53 g/cm³)", "defect": "one H in an oxygen vacancy", "method": "Plane-wave PAW DFT in VASP 6.6.1, with the potentials In_d, Ga_d_GW, Zn, O and H, at 450 eV, in a periodic amorphous cell of about 72 metal atoms, made self-consistent at the one k-point (¼, ¼, ¼). Each run begins with a rough one in PBEsol, which in a charged cell gives a BRMIX warning, as it starts from neutral atoms. Every run is a single point at a structure that r²SCAN relaxed in our DFT code, in a cell that a learned potential had quenched. A defect's structure is a minimum from a search about one site. It needn't be the lowest there, nor its charge the stable one. The cell has one defect for about 100 O, and a uniform background cancels any charge. Its O are matched to the perfect film's by the least movement, which also names any vacant site, and a distance from the defect is from the nearest of that site and its H. r²SCAN and LAK are meta-GGAs, and HSE06 is a screened hybrid. A shift is a core electron's binding energy, as XPS sees it, less its element's mean in the perfect cell. An initial-state shift has no hole, and is that of the depth of r²SCAN's 1s level, for the metals too. A shift with the hole comes from the cost in total energy of taking an electron from one atom's O 1s, In 3d, Ga 2p or Zn 2p shell and out of the cell, while the valence electrons relax, without spin, and the atoms and the other core electrons are held. That cost less the 1s level's depth is set against its mean over eight O, or two atoms of that metal, drawn at random from the perfect cell, and the difference is added to the initial-state shift. A defect's cell is aligned with the perfect one on the levels of the half of the atoms that lie furthest from the defect. The atoms described are any hydroxyl's O, the nearest metal to any H on metal and, where electrons are trapped, the nearby metal or pair of metals whose spheres gain most s electrons in r²SCAN. Beside an H, those must also match the metals that hold the electrons in our DFT code. If that leaves no O or no metal, the most changed one is added, which is that within 4 Å whose 1s level the defect moves most, up or down. In, Ga and Zn count as bonded to O within 2.65, 2.35 and 2.5 Å, and to H within 2.45, 2.2 and 2.25, and H to O within 1.3.", "film's_making": "The film is modelled by 8 cubic, periodic and stoichiometric cells of 168 atoms, with no surface and no hydrogen of their own. A learned potential cooled each from a melt, at 10 K/ps from 1,900 to 700 K, in a swollen box that it then released, which left it less dense, with wider voids. r²SCAN relaxed the cells to zero pressure, though a cube keeps a shear stress of about 1 GPa, and aged them: it put a vacancy (neutral, and +2) or a proton at each O, or a hydride beside each metal atom, relaxed, undid that and relaxed again, and kept any form that was over 0.04 eV lower with no O–O or metal–metal bond. A wider search can still find lower ones. A sputtered or ALD film isn't made so, and its structure may differ.", "known_errors": "An initial-state shift can have the wrong sign beside a defect: in our first 450 or so defects, r²SCAN's hole added 0.4 to 1.0 eV at a hydroxyl, and took 0.3 to 1.0 eV from a metal with trapped electrons, 0.2 ± 0.1 from a hydride's metal and 0.1 ± 0.2 from an O beside a vacancy. Beside a charged defect that was alone, with no free carriers, the shifts would be roughly 0.2 eV higher for each positive charge and lower for each negative one, which can be 100% of them, and that isn't added. The few drawn atoms leave the zero of the shifts with a hole unsure by about 0.04 eV, or 8% of a shift of 0.5 eV. In five defects' cells, a cutoff of 600 eV or four k-points moved r²SCAN's shifts by at most 0.01 eV, or 2% of their mean size. Between gases, such shifts were within about 5% of those of PySCF with all electrons, though each metal had only two or three gases. No larger cell was tried, and no second code has repeated a film.", "lab_check": "Against hydroxyls' measured O 1s shifts in eight crystalline hydroxides and oxyhydroxides, r²SCAN's were 14% (0.16 eV) off on average, mostly too small, which passes our bar of 25%. LAK's and HSE06's were 12% off. In amorphous InGaZnO₄, ZnGa₂O₄ and ZnAl₂O₄, seven separations of O 1s from a metal's line, less the same in that metal's own oxide, were 92% (0.23 eV) off in r²SCAN, which misses that bar, though the sources themselves scatter by 0.1 to 0.3 eV. The shifts of metal–metal bonds in GaSe and InSe had the right sign and were 33% too small, but are too few for a test. No shift at a vacancy or a hydride was checked.", "series": "XPS shifts: single H atoms in oxygen vacancies in amorphous InGaZnO₄ of low density (5.53 g/cm³)", "cell": {"name": "cell 8, site 127", "atoms_with_no_defect": "In24 Ga24 Zn24 O96", "side_Å": 13.19, "film's_density_g/cm³": 5.53}, "charge": "+1", "hydrogen_is": "H on metal", "metals_about_the_vacant_site_in_the_perfect_film": "In4", "atoms_within_4_Å_of_the_defect_or_described_below,_by_their_numbers_in_this_cell,_xyz_in_Å": "the vacant site: -0.40 0.05 0.04; H 167: 0.00 0.00 0.00; In 19: 1.29 -0.98 -1.08; In 13: 1.15 1.04 1.23; In 23: -2.09 -0.45 1.84; In 8: -2.22 0.60 -1.64; O 91: -0.37 1.24 -2.32; O 120: -3.01 -0.45 -0.05; O 82: 2.60 -0.39 0.63; O 147: -0.28 0.66 2.72; O 157: 1.44 2.45 -0.40; O 83: -0.96 -2.23 1.93; O 126: 0.09 -1.99 -2.37; O 164: -2.56 1.60 1.93; O 108: 1.45 -2.98 -0.23; Ga 32: 0.22 2.95 -1.74; O 79: 2.90 -0.09 -2.05; In 7: 0.96 -3.14 1.94; O 163: -1.99 -3.38 -0.62; O 156: -2.63 -0.97 -2.94; O 150: 1.88 -1.53 3.07", "atoms": [{"line": "O 1s of atom 91", "is": "the most changed O within 4 Å", "neighbours_(and_how_many_O_each_metal_has)": "Ga at 1.90 Å (4 O), Zn at 1.95 Å (5 O), In at 2.07 Å (4 O)", "from_the_defect_Å": 2.65, "in_the_perfect_film": "Ga at 1.86 Å (4 O), Zn at 1.91 Å (4 O), In at 2.10 Å (5 O)", "moved_from_there_Å": 0.13, "initial-state_shift_in_r²SCAN_eV": 0.56, "of_which_the_change_from_the_perfect_film_eV": 0.52, "shift_with_the_hole_eV": {"r²SCAN": 0.43, "LAK": 0.44, "HSE06": 0.46}}, {"line": "In 3d of atom 19", "is": "the nearest metal to an H on metal", "neighbours": "O at 2.03, 2.08, 2.18 and 2.23 Å; H at 1.94 Å; nearest metal In at 3.06 Å", "from_the_defect_Å": 1.94, "in_the_perfect_film": "O at 2.04, 2.11, 2.16, 2.21 and 2.21 Å; nearest metal In at 3.06 Å", "moved_from_there_Å": 0.12, "initial-state_shift_in_r²SCAN_eV": 0.64, "of_which_the_change_from_the_perfect_film_eV": 0.41, "shift_with_the_hole_eV": {"r²SCAN": 0.46, "LAK": 0.47, "HSE06": 0.5}}], "other_atoms_within_4_Å": {"columns": "the atom (and its neighbours), its distance from the defect in Å, its initial-state shift in r²SCAN, and the change in that from the perfect film, in eV", "rows": ["In 13 (4 O and 1 H, was 5 O) 1.97 0.86 0.43", "In 23 (5 O, was 6 O) 2.51 0.19 0.27", "In 8 (4 O, was 5 O) 2.54 0.44 0.51", "O 120 (In2Zn, was In3Zn) 2.66 -0.01 0.35", "O 82 (In4) 2.71 0.06 0.11", "O 147 (In3Zn) 2.75 0.30 0.30", "O 157 (InGa2) 2.87 0.85 0.15", "O 83 (In3Ga) 3.01 -0.09 0.07", "O 126 (In2Zn) 3.09 -0.20 0.20", "O 164 (In3) 3.26 -0.15 0.14", "O 108 (In3Ga) 3.32 0.73 0.11", "Ga 32 (4 O) 3.43 0.34 0.23", "O 79 (In2Ga) 3.55 0.50 0.11", "In 7 (6 O) 3.81 0.28 0.10", "O 163 (In2Ga) 3.83 0.29 0.14", "O 156 (In3Zn) 3.86 0.71 0.31", "O 150 (In3Zn) 3.91 0.17 0.01"]}, "initial-state_shifts_in_r²SCAN_of_the_cell's_95_O": {"mean_change_from_the_perfect_film_of_the_13_within_4_Å_eV": 0.19, "greatest_eV": {"here": 1.18, "at_the_same_sites_in_the_perfect_film": 1.15}, "number_over_+0.8_eV": {"here": 3, "at_the_same_sites_in_the_perfect_film": 2}}, "rough_addition_to_the_shifts_beside_the_defect_if_it_were_alone,_with_no_background_or_free_carriers,_as_a_point_charge_in_the_film's_calculated_static_permittivity_eV": 0.23, "mean_seconds_for_one_hole_on_16_vCPUs,_with_the_last_two_starting_from_r²SCAN's_orbitals": {"the start in PBEsol": 268, "r²SCAN": 568, "LAK": 666, "HSE06": 2712}, "run_times": ["r²SCAN ground state, with core levels and field gradients, in VASP, 2 runs (168 atoms): 618 to 925 s each on 16 vCPUs (AMD EPYC, Intel Xeon).", "single points with a core hole in r²SCAN, then LAK, then HSE06, in VASP, 2 runs (168 atoms): 3,632 to 4,798 s each on 16 vCPUs (AMD EPYC, Intel Xeon).", "LAK ground state, with core levels and field gradients, in VASP (168 atoms): 901 s on 16 vCPUs (AMD EPYC).", "HSE06 ground state, with core levels and field gradients, in VASP (168 atoms): 2,989 s on 16 vCPUs (Intel Xeon)."]}